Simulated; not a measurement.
{"formula": "MnCr2Se2S2", "space_group": "F-43m", "property": "relaxed structure and formation energy", "method": {"name": "r²SCAN", "program": "dft", "known_error": "On compounds other than oxides and halides in our tests, it missed measured formation enthalpies by 0.06 eV per atom and volumes by 1.6% on average. Its competing phases and elements may have used one too. Put on one zero, their energies agreed within 0.13 meV per atom in nine of ten, but about one magnetic run in fifty ended in another state."}, "notes": ["A learned potential took the relaxation's first steps, and DFT finished it. No distortion of lower symmetry was looked for, except any that an order of spins or orbitals brings, so the crystal may be unstable against one.", "The hull is built from a list of measured and predicted phases of these elements, in the same method. Most of those were relaxed by a learned potential and then loosely by DFT, which in a few left the potential's cell as it was.", "In our tests the cohesive energies of 22 transition metals missed by 0.4 eV per atom on average, and a compound carries its elements' errors in proportion.", "A label such as Mn1 counts that element's sites, in the structure's order.", "Our list of phases has no other structure of this formula, so none was compared.", "The relaxed crystal is itself among the listed phases, one from the Materials Project.", "r²SCAN can choose the wrong magnetic order, or give one to a crystal that really has none."], "caution": "Some of these results are doubtful; see the notes after them.", "structure": {"cell": {"a": 10.378}, "sites": [["Mn", "4a", 0, 0, 0], ["Mn", "4c", 0.25, 0.25, 0.25], ["Cr", "16e", 0.6203, 0.6203, 0.6203], ["Se", "16e", 0.8642, 0.8642, 0.8642], ["S", "16e", 0.3864, 0.3864, 0.3864]], "relaxed_in": "r²SCAN", "before_relaxation": {"source": "a calculated one from the Materials Project", "space_group": "F-43m", "cell": {"a": 10.405}, "sites": [["Mn", "4a", 0, 0, 0], ["Mn", "4c", 0.25, 0.25, 0.25], ["Cr", "16e", 0.6205, 0.6205, 0.6205], ["Se", "16e", 0.8648, 0.8648, 0.8648], ["S", "16e", 0.3862, 0.3862, 0.3862]]}}, "values": {"formation_energy_eV_per_atom": -0.993, "energy_above_hull_meV_per_atom": 11, "cohesive_energy_eV_per_atom": 4.02, "band_gap_eV": 0.97, "gap_is_direct": false, "least_direct_gap_eV": 1.11, "density_g_per_cm3": 4.53, "volume_Å3_per_atom": 19.96, "magnetic_order": "ferrimagnetic", "kind_of_order_is_decided_in_this_method": true, "net_moment_μB_per_formula_unit": 6.0, "dimensions_of_bonding": 3, "is_polar": false, "nearest_neighbours_Å": {"Cr–S": 2.43, "Mn–Se": 2.44, "Mn–S": 2.45}, "neighbours": {"Mn1": "4 Se at 2.44 Å [MnSe₄ tetrahedron]", "Mn2": "4 S at 2.45 Å [MnS₄ tetrahedron]", "Cr": "3 S at 2.43 Å and 3 Se at 2.54 Å [CrS₃Se₃ octahedron, angles 83 to 95°]", "Se": "1 Mn at 2.44 Å and 3 Cr at 2.54 Å", "S": "3 Cr at 2.43 Å and 1 Mn at 2.45 Å"}, "shortest_distances_of_other_pairs_Å": {"Cr–Cr": 3.53}, "lowest_mixture_of_other_formulas": [{"formula": "MnCr2S4", "space_group": "Fd-3m", "share_of_atoms": 0.5, "formation_energy_eV_per_atom": -1.108, "structure_is_from": "the Materials Project"}, {"formula": "MnCr2Se4", "space_group": "Fd-3m", "share_of_atoms": 0.5, "formation_energy_eV_per_atom": -0.9, "structure_is_by_analogy": true}], "energy_above_that_mixture_meV_per_atom": 11}, "measured": ["Measured on MnCr2S2Se2 (spinel, Fd-3m): saturation moment per atom 0.369 μB (1.5 K, extrapolated to zero field, magnetization)."], "notes_on_the_results": {"notes": ["Through its 4 Se, Mn1 shares corners with 12 Cr. Through its 4 S, Mn2 shares corners with 12 Cr. Through its 3 Se and 3 S, Cr shares edges with 6 Cr, and corners with 6 Mn.", "The formation energy is relative to antiferromagnetic δ-Mn (lower in r²SCAN than its usual form), antiferromagnetic bcc Cr, trigonal Se and orthorhombic S₈.", "The band gap is indirect, from Γ to X. Both edges of the gap belong to the majority spin. The least direct gap within one spin lies at X.", "Without a U, the gap in r²SCAN of a compound with moments on an open d shell can be several times too narrow."]}, "run_times": {"relaxation_and_ground_state": ["The learned potential PET-OMat, first guess at the structure, which DFT may not use (14 atoms): 9 s on 4 vCPUs (AMD EPYC).", "r²SCAN single point, 14 runs (14 atoms, spin-polarised): from 12 s (4×4×4 k-mesh, light settings) to 25 s (5×5×5 k-mesh) on 4 vCPUs (AMD EPYC), summing to 4.4 min.", "r²SCAN single point, 2 runs (28 atoms, 32 k-points, spin-polarised, light settings): 15 s each on 16 vCPUs (AMD EPYC).", "r²SCAN relaxation (14 atoms, 4×4×4 k-mesh, spin-polarised, 5 steps): 17 s on 16 vCPUs (AMD EPYC).", "r²SCAN relaxation (14 atoms, 3×3×3 k-mesh, spin-polarised, 4 steps): 16 s on 4 vCPUs (AMD EPYC).", "r²SCAN single point with band energies (14 atoms, 5×5×5 k-mesh, bands at 21 k-points, spin-polarised): 15 s on 16 vCPUs (AMD EPYC).", "r²SCAN single point with band energies (14 atoms, 5×5×5 k-mesh, bands at 5 k-points, spin-polarised): 27 s on 4 vCPUs (AMD EPYC).", "Together these used 38 vCPU-minutes."]}}